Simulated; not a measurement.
{"film": "amorphous InGaZnO₄", "defect": "one added O", "series": "Added O atoms in amorphous InGaZnO₄, from site to site", "method": "Plane-wave PAW DFT in our DFT code, at the one k-point (¼, ¼, ¼) and at the film's own fixed lattice. r²SCAN found the structures, with the middle of a smooth cutoff at 330 eV in the searches and then at 540 eV. HSE06, DD-PBE0 and HISS are single points at those structures, at 510 eV. DD-PBE0 has 1/ε∞ = 0.276 of exact exchange, by the film's calculated ε∞, and HISS is a double range-separated hybrid. An even number of electrons was relaxed without spin, and then tested for a lower magnetic state in r²SCAN, but in the hybrids only at a peroxide's saddles with a narrow gap. \"HSE06, relaxed\" is no single point, but has each structure converged again in HSE06. At each charge DFT relaxed starting structures about the site. Where a first round of those gave a form of the wanted sort, with an even number of electrons, a learned potential proposed more. The lowest form of that sort was taken, which needn't be the lowest in the cell. Where hops were searched, it then settled, step by step, into any lower minimum that it reaches with its charge kept, either over less than 0.2 eV or, if that minimum is no hop away, by a way no higher than its lowest hop. The film wasn't annealed about it. At −2 the added O is an oxide ion like the rest, and is taken to be the one that is left over when all O are matched to the perfect film's sites by the least movement. At 0 two O are bonded, as a peroxide. The first starts lay within about 3.5 Å of the chosen O, and were followed wherever they relaxed to. The charge −1, which has one hole within 4.2 Å of the added O, was searched from their forms. A single hole counts as trapped if two atoms have at least 0.45 of its spin in r²SCAN, by Hirshfeld's moments. r²SCAN tends to spread a hole, and to distort the film too little about it. It may find none where a hybrid would, and the hybrids' single points may bind one too weakly. That, or a missed form, would make the correlation energy U too low. So a hole was also relaxed in HSE06 directly, with the metals pushed back from one O near the defect, and the spin set there. It began from r²SCAN's lowest minimum, or from the form with no hole, and r²SCAN's starts may include its result. In \"HSE06, relaxed\", levels and comparisons between sites take the lower of the two forms, unless that hole went over 4.2 Å away. Where it's over 0.1 eV the lower, those comparisons leave out the other methods' values that involve this charge, as a film's means always do. They leave out those values in every method where HSE06's hole didn't stay at the defect, and r²SCAN's lies over 0.2 eV above one that spread or went elsewhere. A formation energy has the Fermi level at the same method's conduction edge, counts O from ½O₂ at rest, and has Kumagai and Oba's correction for a charge's images. A level (q/q′) is the Fermi level at which those charges' lowest forms tie. Unless they say otherwise, levels are counted from the same method's conduction edge in the perfect cell, with its atoms at rest, so a positive one is in the band. The valence edge is that cell's highest filled level, and a level under it means that the holes would rather be in the band. Two charges' forms may lie at different places, and what is calculated from both then includes the energy of that move. The edges are from a 2×2×2 mesh through Γ. Electrons that spread over more than a quarter of the atoms are the band's, and give no value. Atoms' charges and spins, lengths and harmonic wavenumbers are r²SCAN's, the last with all but the defect's own atoms held. A free energy adds the ideal gases, those atoms' modes and an O₂'s spin states, less the chosen O's three modes for each O of the film that those atoms include or replace, and no other change in the film's vibrations or edges. To see whether the glass itself had relaxed, each of r²SCAN's forms was undone and relaxed, which can miss a gain. A form one hop away wasn't, and may include one. It's the end of a hop that was recorded, and others may end lower. In, Ga and Zn count as bonded to O, F or N within 2.65, 2.35 and 2.5 Å, and to Cl within 0.35 more. Two anions are bonded within 2.1 Å, or 2.3 with Cl. A metal's count of O leaves out an added O₂. Its bond to O is broken or made if it passes that length by 0.15 Å on both sides. Coordinates are in Å from the middle of the defect's anions, or from the O that has most of a lone hole, as are a form's distances to the chosen site and to other forms. The film's change leaves out any atom that is added or taken out, with its bonds.", "film's_making": "The film is modelled by 8 cubic, periodic and stoichiometric cells of 168 atoms, with no surface and no hydrogen of their own. A learned potential cooled each from a melt, at 10 K/ps from 1,900 to 700 K, at no pressure. r²SCAN relaxed the cells to zero pressure, though a cube keeps a shear stress of about 1 GPa, and aged them: it put a vacancy (neutral, and +2) or a proton at each O, or a hydride beside each metal atom, relaxed, undid that and relaxed again, and kept any form that was over 0.04 eV lower with no O–O or metal–metal bond. A wider search can still find lower ones. A sputtered or ALD film isn't made so, and its structure may differ.", "known_errors": "At 30 sites of ten such defects in three compositions, r²SCAN's search was repeated with up to twice the starts and other random shakes. Of their 55 forms, 51 kept their energy within 0.05 eV. The other four differed by 0.3 to 0.5 eV (20 to 35% of r²SCAN's mean gap), two each way, so a search can miss a lower form. In cells four times as large, relaxed again in r²SCAN at the lower cutoff and with no new search, 55 formation energies moved by 0.13 eV, and 39 levels by 0.12 (root mean squares; both about 9% of that gap). Those of charged added O, of two holes and of two trapped electrons moved by up to 0.5. At the same structures, 16 r²SCAN levels differed in VASP by 0.04 eV, and 47 formation energies by 0.08 (root mean squares; 3 and 6% of that gap). From each method's conduction edge, 27 two-electron levels of added O, and of N, F or Cl in an O's place, lay on average 0.60 eV higher in r²SCAN than in the RPA with G₀W₀'s edge, and 0.42 higher in HSE06 (20 and 14% of G₀W₀'s gap). DD-PBE0's and HISS's differed from the RPA's by 2 and 4% of it (root mean squares).", "lab_check": "No energy or level of this defect in an amorphous film was compared with a measurement, so those and their trends with composition are unchecked. We found no sound measured energy of a peroxide of In, Ga or Zn. In crystals, the enthalpies of making Li₂O₂, SrO₂ and BaO₂ from their metals' oxides and O₂ were compared with measured ones, at 298 K and with r²SCAN's harmonic modes. HSE06's were too high by 0.29 eV for each added O (a root mean square; 49% of their size), which misses our bar of 0.2 eV, DD-PBE0's by 49%, HISS's by 41% and r²SCAN's by 27%. HSE06's changes between metals were off by 17% of the measured changes, within our bar of 50%. HSE06's gap of amorphous InGaZnO₄ is 21% under measured ones, and DD-PBE0's and HISS's are 8 to 9% over.", "cell": {"atoms": "In24 Ga24 Zn24 O96", "side_Å": 12.96, "film's_density_g/cm³": 5.84}, "site": "cell 4, site 136, an O that was chosen at random, apart from its cell's others", "cell's_gap_eV": {"r²SCAN": 1.54, "HSE06": 2.65, "DD-PBE0": 3.6, "HISS": 3.55, "HSE06, relaxed": 2.73}, "calculated_static_permittivity_in_the_correction": 13.1, "charges": [{"charge": "0", "starting_structures": "45", "it_is": "a peroxide ion", "bonds": ["O–O at 1.473 Å"], "its_anions": [{"atom": "O", "its_metals_(and_how_many_O_each_has)": "Ga at 1.87 Å (4 O), Zn at 2.24 Å (5 O)", "Bader_charge_e": -0.7}, {"atom": "O", "its_metals_(and_how_many_O_each_has)": "Zn at 2.02 Å (5 O), Zn at 2.17 Å (4 O), In at 2.31 Å (6 O)", "Bader_charge_e": -0.71}], "from_the_chosen_site_Å": 3.77, "film's_change": {"furthest_move": "Zn by 1.33 Å", "move_over_0.5_Å": "2 Zn, 1 Ga and 2 O", "bonds_broken": "1 In–O, 3 Ga–O and 1 Zn–O", "bonds_made": "1 Ga–O and 2 Zn–O"}, "atoms_within_3.5_Å_xyz": "O 0.25 0.43 -0.54; O -0.25 -0.43 0.54; Ga 1.33 1.79 0.18; Zn -0.85 -2.23 -0.17; Zn -2.16 0.34 1.24; In 1.46 -0.88 2.03; Zn 0.10 0.16 -2.75; O -0.88 -1.50 -2.15; O 1.62 1.30 1.97; O -1.60 2.18 1.32; O -0.04 -2.63 1.85; Zn -1.41 2.89 -0.55; O 0.49 3.18 -0.67; O 1.61 1.49 -2.68", "its_own_atoms'_wavenumbers_cm⁻¹": [895, 579, 432, 300, 267, 138], "formation_energy_eV": {"r²SCAN": 0.9, "HSE06": 1.06, "DD-PBE0": 1.05, "HISS": 0.93, "HSE06, relaxed": 1.05}, "to_add_for_a_free_energy_eV": {"against": "0.2 bar of O₂"}}, {"charge": "−1", "starting_structures": "9", "its_anions": [{"atom": "O", "its_metals_(and_how_many_O_each_has)": "Ga at 1.84 Å (4 O), Zn at 1.95 Å (4 O), Zn at 1.95 Å (4 O)", "Bader_charge_e": -1.21, "spin": 0.18}], "atoms_with_at_least_0.1_of_the_hole's_spin": [{"atom": "O", "its_metals_(and_how_many_O_each_has)": "Zn at 2.01 Å (4 O), In at 2.23 Å (6 O), In at 2.25 Å (6 O)", "Bader_charge_e": -0.95, "spin": 0.6, "is_the_defect's_own_atom": false}, {"atom": "O", "its_metals_(and_how_many_O_each_has)": "Ga at 1.84 Å (4 O), Zn at 1.95 Å (4 O), Zn at 1.95 Å (4 O)", "Bader_charge_e": -1.21, "spin": 0.18, "from_the_first_Å": 2.48, "is_the_defect's_own_atom": true}, {"atom": "O", "its_metals_(and_how_many_O_each_has)": "Ga at 1.91 Å (6 O), In at 2.04 Å (4 O), In at 2.11 Å (6 O)", "Bader_charge_e": -1.23, "spin": 0.15, "from_the_first_Å": 2.51, "is_the_defect's_own_atom": false}], "from_the_chosen_site_Å": 6.97, "film's_change": {"furthest_move": "O by 1.16 Å", "move_over_0.5_Å": "2 O", "bonds_broken": "1 Ga–O and 1 Zn–O", "bonds_made": "1 In–O"}, "atoms_within_3.5_Å_xyz": "O 0.00 0.00 0.00; Ga 0.05 0.95 1.57; Zn 1.17 -1.56 0.05; Zn -1.63 -0.67 -0.85; O -2.08 -0.79 1.10; O 1.24 -1.42 -1.93; O 1.66 1.76 1.22; O -2.47 1.05 -1.01; Ga 1.66 0.28 -2.45; Ga 1.65 2.42 -0.60; Zn -1.13 2.43 -1.60; O -1.31 2.26 1.74; O -0.15 0.05 3.14; O 0.66 1.86 -2.46; O 0.10 -3.14 0.51; O 2.80 1.04 -1.23; O 2.89 -1.61 0.94; O 0.07 3.46 -0.47", "formation_energy_eV": {"r²SCAN": 0.1, "HSE06": 0.39, "DD-PBE0": -0.02, "HISS": -0.01, "HSE06, relaxed": 0.35}, "of_which_the_images'_correction_in_r²SCAN_eV": 0.09, "the_hole_as_it_relaxed_in_HSE06_directly,_with_that_method's_lengths_and_spins": {"its_anions": [{"atom": "O", "its_metals_(and_how_many_O_each_has)": "Ga at 1.83 Å (4 O), Zn at 1.95 Å (4 O), Zn at 1.96 Å (4 O)", "spin": 0.18}], "atoms_with_at_least_0.1_of_the_hole's_spin": [{"atom": "O", "its_metals_(and_how_many_O_each_has)": "Zn at 2.03 Å (4 O), In at 2.25 Å (6 O), In at 2.25 Å (6 O)", "spin": 0.7, "is_the_defect's_own_atom": false}, {"atom": "O", "its_metals_(and_how_many_O_each_has)": "Ga at 1.83 Å (4 O), Zn at 1.95 Å (4 O), Zn at 1.96 Å (4 O)", "spin": 0.18, "from_the_first_Å": 2.4, "is_the_defect's_own_atom": true}], "from_the_chosen_site_Å": 6.91, "from_the_other_charges'_forms_Å": {"0": 4.9, "−2": 0.4}, "film's_change": {"furthest_move": "O by 1.16 Å", "move_over_0.5_Å": "2 O", "bonds_broken": "1 Ga–O and 1 Zn–O", "bonds_made": "1 In–O"}, "formation_energy_eV": {"HSE06, relaxed": 0.35}}}, {"charge": "−2", "starting_structures": "48", "it_is": "an oxide ion", "its_anions": [{"atom": "O", "its_metals_(and_how_many_O_each_has)": "Ga at 1.90 Å (5 O), Zn at 1.96 Å (4 O), Zn at 1.98 Å (4 O)", "Bader_charge_e": -1.3}], "from_the_chosen_site_Å": 7.32, "film's_change": {"furthest_move": "O by 1.27 Å", "move_over_0.5_Å": "1 O", "bonds_broken": "1 Zn–O", "bonds_made": "1 In–O"}, "atoms_within_3.5_Å_xyz": "O 0.00 0.00 0.00; Ga -0.36 0.64 1.75; Zn 0.97 -1.68 0.29; Zn -1.76 -0.77 -0.49; O -2.04 -0.54 1.48; O 1.32 1.57 1.56; Ga 1.43 0.13 -2.14; Ga 1.38 2.18 -0.25; O 1.11 -1.63 -1.71; O 0.44 1.71 -2.21; O 2.61 0.90 -0.95; Zn -1.33 2.24 -1.34; O -2.71 0.90 -0.75; O -0.17 3.30 -0.20; O -0.11 -3.24 0.80; O -1.52 2.16 2.07; O 2.68 -1.76 1.21; O -0.33 -0.12 3.44; Zn 3.47 -0.26 0.28", "its_own_atoms'_wavenumbers_cm⁻¹": [545, 481, 385], "highest_filled_Kohn–Sham_level,_where_it's_over_the_valence_edge_and_lies_at_the_defect,_from_the_conduction_edge_eV": {"r²SCAN": -1.07, "HSE06": -2.13, "DD-PBE0": -3.08, "HISS": -3.04, "HSE06, relaxed": -2.18}, "formation_energy_eV": {"r²SCAN": -0.83, "HSE06": -0.94, "DD-PBE0": -1.77, "HISS": -1.79, "HSE06, relaxed": -1.01}, "of_which_the_images'_correction_in_r²SCAN_eV": 0.39, "to_add_for_a_free_energy_eV": {"against": "0.2 bar of O₂", "100 °C": 0.4, "250 °C": 0.55}}], "between_the_charges'_forms_in_r²SCAN_Å": {"0 and −1": 4.9, "0 and −2": 5.0, "−1 and −2": 0.4}, "levels_from_the_conduction_edge_eV": {"(0/−2)": {"r²SCAN": -0.86, "HSE06": -1.0, "DD-PBE0": -1.41, "HISS": -1.36, "HSE06, relaxed": -1.03}, "(0/−1)": {"r²SCAN": -0.8, "HSE06": -0.67, "DD-PBE0": -1.06, "HISS": -0.95, "HSE06, relaxed": -0.7}, "(−1/−2)": {"r²SCAN": -0.92, "HSE06": -1.34, "DD-PBE0": -1.75, "HISS": -1.78, "HSE06, relaxed": -1.37}}, "those_levels_over_the_valence_edge_eV": {"(0/−2)": {"r²SCAN": 0.68, "HSE06": 1.65, "DD-PBE0": 2.19, "HISS": 2.19, "HSE06, relaxed": 1.7}, "(0/−1)": {"r²SCAN": 0.74, "HSE06": 1.98, "DD-PBE0": 2.54, "HISS": 2.6, "HSE06, relaxed": 2.03}, "(−1/−2)": {"r²SCAN": 0.62, "HSE06": 1.32, "DD-PBE0": 1.85, "HISS": 1.77, "HSE06, relaxed": 1.37}}, "correlation_energy_U,_the_second_electron's_level_less_the_first's_eV": {"r²SCAN": -0.12, "HSE06": -0.67, "DD-PBE0": -0.69, "HISS": -0.83, "HSE06, relaxed": -0.67}, "stablest_of_these_charges_at_the_conduction_edge,_before_any_hop": {"r²SCAN": "−2", "HSE06": "−2", "DD-PBE0": "−2", "HISS": "−2", "HSE06, relaxed": "−2"}, "those_methods_agree_on_it": true, "notes": ["At charge 0, this is the form into which it settled while its hops were searched, 0.02 eV under the first search's lowest in r²SCAN.", "At charge 0, the film doesn't go back once the defect is undone, but in r²SCAN stays 0.20 eV over where it began."], "note_on_the_runs": "A run of rough relaxations has up to four, with the time of all and the steps of the longest.", "run_times": ["rough r²SCAN relaxations of a search, in our DFT code, 40 runs (168 to 169 atoms): 55 to 2,769 s each on 4 vCPUs (AMD EPYC, Intel Xeon).", "relaxations with a learned potential, and not DFT, 2 runs (169 atoms): 7 to 9 s each on one shared H100.", "r²SCAN relaxation and single point, in our DFT code, 5 runs (168 to 169 atoms): 198 to 1,083 s each on 8 vCPUs (AMD EPYC, Intel Xeon).", "single points in HSE06, DD-PBE0, HISS, with the search for lower states, in our DFT code, 4 runs (169 atoms): 39 to 108 s each on one H100.", "HSE06 relaxation and single point, in our DFT code, 5 runs (169 atoms): 25 to 52 s each on one H100.", "r²SCAN force constants by finite differences, in our DFT code, 4 runs (168 to 169 atoms): 260 to 1,141 s each on 8 vCPUs (AMD EPYC, Intel Xeon).", "the molecule O₂ in each method, in our DFT code (2 atoms): 231 s on 8 vCPUs (AMD EPYC).", "r²SCAN relaxation and single point, in our DFT code (168 atoms): 13 s on one H200.", "single points in HSE06, DD-PBE0, HISS, with the search for lower states, in our DFT code (168 atoms): 51 s on one H200.", "HSE06 relaxation and single point, in our DFT code (168 atoms): 25 s on one H200.", "single points in r²SCAN, HSE06, DD-PBE0, HISS, with the search for lower states, in our DFT code (168 atoms): 118 s on one H200.", "single points in HSE06, with the search for lower states, in our DFT code (168 atoms): 38 s on one H200."]}